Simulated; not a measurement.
{"formula": "ScPaTe4", "space_group": "C2/m", "property": "refractive index and optical absorption", "method": {"name": "r²SCAN+rVV10 by independent particles, moved to HSE06's gap, without excitons, local fields, phonons or spin–orbit coupling", "program": "dft", "known_error": "In our tests on 54 crystals with direct gaps over 1.2 eV, it missed the refractive index measured below the gap by 3% on average, while Abbe numbers were about a quarter too high, and absorption near the edge was often only half the measured."}, "notes": ["Local fields would lower the index and the absorption most for light polarised perpendicular to its layers. In our tests on four layered semiconductors, that index less the one within the layers was 0.2 to 0.6 too high, so a large birefringence may be half the real one, and a small one many times too small or of the wrong sign. If p, d or f levels of Pa and Te form a band edge, spin–orbit coupling mixes them, which can brighten a weak or forbidden transition, though not one that parity forbids, and can shrink the spread between polarisations. r²SCAN+rVV10 misplaces the f levels of Pa, so the transitions from or to them are unreliable.", "The onsets share the error of HSE06's gap. In our three tests on gaps that end in an empty f level, HSE06 without spin–orbit coupling lay 0 to 1.1 eV above the measured optical gap.", "Coordinates of k are in the reciprocal axes of the conventional cell.", "The remaining notes are on the crystal's structure and ground state.", "Few compounds of Pa have been made, so a missing competing phase is likelier than usual.", "Without spin–orbit coupling, a narrow gap in r²SCAN+rVV10 of a compound of Sb, Te, Hg or Tl can be too wide as well as too narrow.", "With spin–orbit coupling a gap in r²SCAN+rVV10 is usually too narrow, so it needn't be nearer the real one than the gap without."], "caution": "Some of these results are doubtful; see the notes after them.", "structure": {"cell": {"a": 15.273, "b": 4.25, "c": 7.178, "beta": 117.86}, "sites": [["Sc", "2a", 0, 0, 0], ["Pa", "2d", 0, 0.5, 0.5], ["Te", "4i", 0.13, 0, 0.458], ["Te", "4i", 0.375, 0, 0.037]], "relaxed_in": "r²SCAN+rVV10", "starting_structure": "a calculated one from the Alexandria database"}, "values": {"refractive_index_at_long_wavelengths": 3.08, "electronic_permittivity": 9.51, "refractive_index_at_589_nm": 4.01, "refractive_index_at_589_nm_by_polarisation": {"nearly perpendicular to the bc plane": 3.41, "along b": 4.21, "at 3° from c": 4.36}, "birefringence_at_long_wavelengths": 0.438, "birefringence_at_589_nm": 0.955, "abbe_number": null, "onset_of_direct_absorption_at_1_per_μm_eV": 1.76, "onset_above_band_gap_eV": 0.33, "onset_of_direct_absorption_at_10_per_μm_eV": 2.1, "direct_absorption_at_589_nm_per_μm": 10, "efficiency_of_an_ideal_solar_cell_0.5_μm_thick_by_direct_absorption_percent": 22.7}, "ground_state": {"method": "r²SCAN+rVV10", "program": "dft", "energy_above_hull_meV_per_atom": 27, "magnetic_order": "none"}, "notes_on_the_results": {"notes": ["Every transition is moved up by 0.66 eV, which makes the least direct gap 1.48 eV, as in HSE06. The band gap in HSE06 is 1.43 eV, and without phonons nothing is absorbed between the two.", "The transition across r²SCAN+rVV10's least direct gap, at the zone-boundary point k = (0, 0, 0.5), is weak: its Kane energy 2|p|²/m is 0.01 eV, as a mean over polarisations. The first transition at that point whose mean Kane energy is 1 eV or more lies 1.59 eV higher.", "Some polarisation reaches 1 per μm at 1.70 eV, and at 1.90 eV all of them do, a spread of 0.21 eV. The first polarisation lies along b and the last perpendicular to the bc plane, 90° apart.", "Up to 8 eV, the mean ε₂, smoothed by 0.1 eV, has peaks of 15 at 3.3 eV and 7.9 at 5.2 eV.", "Light of 589 nm lies above the direct gap, so the index there is the real part of a complex one, which we haven't tested and which can change fast with the wavelength. The mean index rises by 0.4310 from 656 to 486 nm, for an Abbe number of 7.0, which doesn't count, since the crystal absorbs at or near those wavelengths.", "Sunlight (AM1.5G) offers 31.6 mA/cm² above the band gap of 1.43 eV, of which a film 500 nm thick on a mirror, with no reflection at its front, absorbs 21.9. With only the radiative loss of a perfect absorber with that gap, a film's efficiency would be 22.7%.", "Spin–orbit coupling, which is left out, narrows the least direct gap by 0.14 eV, and may move the onsets by as much."]}, "run_times": {"this_property": ["HSE06 single point with band energies (6 atoms, 80 k-points, bands at 5 k-points): 73 s on 16 vCPUs (AMD EPYC).", "r²SCAN+rVV10 single point with independent-particle optics (6 atoms, 160 k-points, 80-point k-mesh for the optics, 97 bands, k·p interpolation between the k-points): 35 s on 4 vCPUs (AMD EPYC).", "r²SCAN+rVV10 single point with independent-particle optics (6 atoms, 160 k-points, 1 k-point for the optics, 28 empty bands): 39 s on 4 vCPUs (Intel Xeon).", "Together these used 24 vCPU-minutes."]}}